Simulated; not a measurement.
{"property": "binding of a point defect to a dislocation", "host": "Ge", "host_structure": "diamond-cubic", "dislocation": "perfect screw dislocation", "burgers_vector": "1/2⟨110⟩, 4.02 Å long", "line": "⟨110⟩", "form": "glide set, reconstructed with a double period, which in r²SCAN lies 0.06 eV/Å above the lowest form found", "defect": "W in place of Ge", "series": ["Substitutes for Ge, and its vacancy, at the perfect screw dislocation (glide set) in Ge, by defect", "W in place of Ge at the dislocations of Ge, by dislocation", "Substitutional W at the perfect screw dislocation (glide set) in diamond-cubic elements, by host"], "definition": "The defect's energy in the perfect crystal less that at its best place found at the core, each over the same cell without it, so that a positive value means attraction. The defect is defined by the atoms added and removed, and may take any shape. The main value has the Fermi level 48% of the way up each method's own gap, which is about as near to the middle as the clean cores stay neutral in HSE06, and on each side the charge that HSE06 makes stable there, among those found. The cores' own bands keep their filling.", "cell": "A periodic cell of 576 atoms, 16.1 Å long along the line, has two straight dislocations of opposite sign. Each lies 20 Å from the nearest other, and the cell was strained to cancel its mean stress, except along the line. They were begun undissociated, and the cell is too small for widely split partials. One dislocation takes the defect.", "method": "Plane-wave PAW DFT in our DFT code, at 0 K, with no vibrations or spin–orbit coupling. Every run has a cutoff of 330 eV (the middle of its fade, and below the program's default for many elements), with our DFT code's larger frozen core for Ge, and Gaussian smearing of 0.01 eV. r²SCAN relaxed the structures, at its own lattice. The values in HSE06 and a dielectric-dependent r²SCAN hybrid (5.6% exact exchange, which is 1/ε∞ in r²SCAN) are single points on those. Each supercell's energy follows our DFT code's search for lower electronic states, magnetic ones included. The reference is a perfect supercell of 576 atoms with the same length along the line. Forces are under 0.02 eV/Å, at the k-point (¼, ¼, ¼). Charged cells have Kumagai and Oba's correction, with r²SCAN's static permittivity (a mean of 17.7), and the two cells are aligned by the potential at the atoms farthest from the cores. A charge counts only where our own test finds its carriers bound to the defect, and not spread through the cell or along a core. A carrier that only a hybrid's own relaxation would trap is missed.", "search": "At the core the learned potential PET-MAD made 63 relaxations, from unlike sites and from random leaps. At each charge of the main search another learned potential relaxed 43 starts. DFT relaxed 15 structures: the lowest of those and some sites picked for their strain or bonding, and at other charges its own lowest and some with a bond opened. The perfect crystal was searched likewise, with 9 in DFT.", "known_errors": "This kind of calculation missed its small check against measurements. In Si, r²SCAN binds neutral O 44% and neutral B 90% more strongly than measured, and neutral Au 53% more weakly, though measurements average over sites. A weaker check of sites, mostly against images of nitride alloys, passed with 9 of 10: in eight cases in GaN, AlN and diamond (four from one experiment) r²SCAN puts the solute on the observed side of the core, as its size alone would, and in GaN it picks the dislocation that gathers more Al, but not the one that gathers more Mg. Binding energies in other hosts, and the charge levels, are unchecked. In 15 repeats, a cell with 1.8 times the atoms changed r²SCAN's binding by 0.025 eV (3%) on average, and by up to 0.08 eV (20%) for a charged dopant in GaAs. In 5, a longer line changed it by 0.016 eV (1%) on average. In 29 random cases, two searches from different seeds, one twice as wide and neither with exchanges of atoms, gave main values within 0.05 eV in 25. For a vacancy and an interstitial in SiC they differed by 0.6 and 0.7 eV (19 and 66%). In 6 cases the energy at some charge differed by over 0.1 eV, so the other charges and the levels are less sure. On 67 bindings in 14 semiconductors, r²SCAN in VASP differed by 0.024 eV (2%) on average, and at most by 0.18 eV (43%), for Cu in InP. That leaves out five in which VASP ended in another spin state, and those in which it gave no value. In 58 tests of r²SCAN, PBEsol and RPBE on small cells, these settings gave forces within 0.5% of those at 600 eV with the default cores.", "doubts": ["Some of these results are doubtful; see the notes after them."], "charge": {"at_the_core": -2, "in_the_perfect_crystal": 0}, "binding_energy_eV": {"r²SCAN": 0.91, "HSE06": 1.16, "dielectric-dependent r²SCAN hybrid": 0.87}, "agreement": "All find attraction. They span 0.29 eV, or 30% of their mean size.", "by_charge": {"+2": {"r²SCAN at the core": "leaves holes in a band", "r²SCAN in the perfect crystal": "9 Ge at 2.48–3.03 Å, 0.0 μB, and metastable, as freeing carriers to a band gains 1.54 eV"}, "+1": {"r²SCAN at the core": "not calculated", "r²SCAN in the perfect crystal": "9 Ge at 2.48–3.09 Å, 1.0 μB, and metastable, as freeing carriers to a band gains 1.35 eV"}, "0": {"r²SCAN at the core": "6 Ge at 2.37–2.67 Å, 0.0 μB, and metastable, as freeing carriers to a band gains 0.07 eV", "r²SCAN in the perfect crystal": "4 Ge at 2.48–2.49 Å, 2.0 μB"}, "−1": {"r²SCAN at the core": "7 Ge at 2.32–2.87 Å, 1.0 μB, and metastable, as freeing carriers to a band gains 0.12 eV", "r²SCAN in the perfect crystal": "4 Ge at 2.45 Å, 1.0 μB, and metastable, as freeing carriers to a band gains 0.19 eV"}, "−2": {"r²SCAN at the core": "6 Ge at 2.32–2.77 Å, 2.0 μB", "r²SCAN in the perfect crystal": "4 Ge at 2.42 Å, 0.0 μB, and metastable, as freeing carriers to a band gains 0.57 eV"}}, "charge_levels": {"about": "Transitions between the charges that count, in eV above the perfect crystal's valence edge, so with no shallow, hydrogen-like ones. HSE06 has only the charges that r²SCAN makes stable, or nearly so, in or near its gap, at the core or in the crystal. The core's are given only within the window in which the clean core stays neutral, as judged by the clean array's bands and by opening a bond to trap two carriers.", "r²SCAN": {"crystal's_gap": 0.34, "in_the_perfect_crystal": "none found", "window": [0.05, 0.15], "at_the_core": "none found", "binding_eV_with_the_Fermi_level_at_the_window's_ends": [0.68, 0.88]}, "HSE06": {"crystal's_gap": 0.77, "in_the_perfect_crystal": {"0/−1": 0.74}, "window": [0.17, 0.42], "at_the_core": "none found", "binding_eV_with_the_Fermi_level_at_the_window's_ends": [0.76, 1.26]}}, "by_place": {"about": "r²SCAN's binding at each unlike place that it relaxed, with the charge 0 there and in the perfect crystal. It leaves out 5 where the defect didn't hold that charge or the other dislocation changed, which may be lower.", "columns": ["x from the core's middle (Å)", "y", "the clean site's volume (% over the crystal's)", "nearest atoms", "binding (eV)"], "rows": [[-3.4, 0.0, -3.3, "6 Ge at 2.37–2.67 Å, with 0 μB, for 2 in the crystal", 0.5], [-9.8, -10.3, 0.3, "4 Ge at 2.49 Å", 0.02, "between the dislocations"]]}, "structures_in_r²SCAN": {"about": "Of the main states. Atoms are given in Å from the guest, with z along the line, and at the core y normal to {111}. The crystal's nearest neighbours are 2.46 Å apart. A Löwdin charge depends on its basis, and suits only a comparison of the two places.", "clean_core": {"period_ang": 8.03, "in_8.03_ang_of_line": {"rings_of_3_4_5_or_7_atoms": {"5": 4, "7": 8}, "atoms_without_their_four_usual_neighbours": {}}, "shortest_and_longest_bonds_ang": {"Ge–Ge": [2.4, 2.64]}, "least_and_greatest_bond_angle_deg": [92, 126]}, "at_the_core": {"ang_from_the_core's_middle": 0.1, "clean_site's_Voronoi_volume_percent_over_the_crystal's": 5.5, "clean_site's_neighbours": {"Ge": 4}, "electron's_potential_energy_at_the_clean_site_over_the_far_atoms'_eV": -0.01, "nearest_atoms": "6 Ge at 2.32–2.77 Å", "ang_off_its_site": 0.91, "host_atoms_that_moved_over_0.3_bonds": 1, "Lowdin_charge_e": 0.42, "moment_added_to_the_cell_muB": 2.0, "guest's_Hirshfeld_moment_muB": 1.26, "charge_correction_eV": 0.14, "atoms": ["W 0.00 0.00 0.00", "Ge -0.38 0.12 2.29", "Ge 0.58 -2.52 -0.01", "Ge 2.49 0.46 0.75", "Ge -0.61 2.58 -0.15", "Ge 0.57 -0.37 -2.68", "Ge -2.65 -0.30 0.73", "Ge -1.68 -3.53 -0.53", "Ge 1.55 3.77 -0.54", "Ge -2.88 -2.71 1.39", "Ge 4.03 -0.36 -1.14", "Ge 2.74 2.90 1.37", "Ge 2.85 0.45 -3.09", "Ge -4.04 0.63 -1.26", "Ge 1.73 -3.46 2.09"]}, "in_the_perfect_crystal": {"nearest_atoms": "4 Ge at 2.48–2.49 Å", "ang_off_its_site": 0.0, "host_atoms_that_moved_over_0.3_bonds": 0, "Lowdin_charge_e": 0.54, "moment_added_to_the_cell_muB": 2.0, "guest's_Hirshfeld_moment_muB": 1.58, "relaxation_volume_from_the_cell's_pressure_ang3": 4.4, "atoms": ["W 0.00 0.00 0.00", "Ge 1.17 -0.83 -2.03", "Ge 1.17 -0.83 2.03", "Ge -2.34 -0.83 0.00", "Ge 0.00 2.49 0.00", "Ge 0.00 0.00 -4.03", "Ge 0.00 0.00 4.03", "Ge -3.49 0.00 2.01", "Ge -1.16 3.29 2.01", "Ge 1.16 -3.29 2.01", "Ge -1.16 3.29 -2.02", "Ge 2.33 3.29 0.00", "Ge 3.49 0.00 2.02", "Ge 3.49 0.00 -2.02", "Ge -2.33 -3.29 0.00", "Ge -3.49 0.00 -2.02", "Ge 1.17 -3.30 -2.02"]}}, "notes_on_the_results": {"doubts": ["In r²SCAN the clean cell would itself take up charge at that Fermi level, so the neutral line isn't the true reference there.", "Our DFT code warned of gap_may_close in HSE06 and the dielectric-dependent r²SCAN hybrid."]}, "run_times": ["r²SCAN relaxation of the host alone in the dipole's cell, with a search for lower electronic states, in our DFT code (576 atoms): 391 s on 32 vCPUs (AMD EPYC).", "a search of a defect's sites and shapes, with the learned potential PET-MAD, 2 runs (576 atoms): 263 to 984 s each on 16 vCPUs (AMD EPYC, Intel Xeon).", "r²SCAN relaxation of the defect in the dipole's cell, with a search for lower electronic states, in our DFT code, 15 runs (576 atoms): 51 to 199 s each on one H100.", "relaxations with a learned potential, and not DFT, 9 runs (576 atoms): 6 to 12 s each on one shared H100.", "r²SCAN relaxation of the host after the guest has left, in the dipole's cell, with a search for lower electronic states, in our DFT code, 4 runs (576 atoms): 32 to 38 s each on one H100.", "HSE06 single point of the defect in the dipole's cell, with a search for lower electronic states, in our DFT code, 3 runs (576 atoms): 88 to 164 s each on one H100.", "HSE06 single point of the host alone in the dipole's cell, with a search for lower electronic states, in our DFT code (576 atoms): 47 s on one H200.", "r²SCAN relaxation of carriers that the clean core traps, in the dipole's cell, with a search for lower electronic states, in our DFT code, 2 runs (576 atoms): 489 to 642 s each on 32 vCPUs (AMD EPYC).", "dielectric-dependent r²SCAN hybrid single point of the defect in the dipole's cell, with a search for lower electronic states, in our DFT code (576 atoms): 89 s on one H100.", "dielectric-dependent r²SCAN hybrid single point of the host alone in the dipole's cell, with a search for lower electronic states, in our DFT code (576 atoms): 63 s on one H100.", "r²SCAN relaxation of the host alone in the perfect supercell, with a search for lower electronic states, in our DFT code (576 atoms): 359 s on 32 vCPUs (AMD EPYC).", "r²SCAN relaxation of the defect in the perfect supercell, with a search for lower electronic states, in our DFT code, 9 runs (576 atoms): 47 to 228 s each on one H100.", "HSE06 single point of the defect in the perfect supercell, with a search for lower electronic states, in our DFT code, 3 runs (576 atoms): 65 to 303 s each on one H100.", "HSE06 single point of the host alone in the perfect supercell, with a search for lower electronic states, in our DFT code (576 atoms): 46 s on one H200.", "dielectric-dependent r²SCAN hybrid single point of the defect in the perfect supercell, with a search for lower electronic states, in our DFT code (576 atoms): 71 s on one H100.", "dielectric-dependent r²SCAN hybrid single point of the host alone in the perfect supercell, with a search for lower electronic states, in our DFT code (576 atoms): 62 s on one H200."]}